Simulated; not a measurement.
{"material": "amorphous Sc₀.₇Ca₀.₃O₁.₃₅ on 4H-SiC", "family": "amorphous insulators on GaN and silicon carbide", "design": {"channel": "4H-SiC", "host": "Sc", "guest": "Ca", "share": 0.3, "nitrogen": 0}, "what": "one cell of amorphous Sc₀.₇Ca₀.₃O₁.₃₅", "formula": "Ca14Sc32O62", "method": "Quenched from the melt with the learned potential PET-MAD, which also gave the vibrations, and relaxed with its cell in r²SCAN (our DFT code). The gap with vibrations is from one snapshot, so its difference from the gap at rest is noisy. A gap is at Γ. It passes over one filled level for every 20 anions, and up to as many empty ones that are spread over fewer than ten atoms. Our DFT code is version 0.2.0, and VASP is version 6.6.1, in our patched build r10. PET-MAD gives forces in two ways, as the gradient of its energy and by a quicker direct prediction, which needn't agree with it. This cell was quenched with the gradient, and the glasses in the method's own check against measurements with the direct forces. The optical permittivity is from r²SCAN in VASP.", "check_against_measurements": {"summary": "Barriers for holes were compared with 18 photoemission values from three groups, mostly of simple oxides on GaN. A change of insulator within one group's values was 0.63 eV off, against 1.03 eV for predicting no change, but among the metal oxides alone it was hardly better than predicting no change. Barriers for electrons failed the same check (1.6 eV off, no better than no change), and oxynitrides, the interface's own dipole and the other properties are unchecked.", "properties": {"barrier for holes": {"bar": "missed, with an error in a change of 0.63 eV, where 0.5 was allowed and predicting no change gives 1.03", "least_change_taken_as_resolved": "0.65 eV"}}, "failed": {"barrier for electrons": "an error in a change of 1.63 eV, against a bar of 0.50 and 1.60 for predicting no change"}}, "known_limit": "Against 12 measured cases on GaN and SiC, ten of this method's conduction edges were within about 0.8 eV, as often high as low. MgO's was about 3 eV too low, and that of an oxide of Al and Ti 1.5 eV too high. So a change in the barrier for electrons between insulators was no better than predicting none.", "caveats": ["By our own rule, a cell is partly crystallised if its cations' strongest Bragg peak is over half a perfect crystal's. Glassy ones have 0.15 to 0.4 of it, and some lie between.", "The hybrid's gaps of these glasses can miss those of real films by about 2 eV either way. Silica's is 9.9 eV against a measured 8.9 (Afanas'ev and Stesmans, 2000), and MgO's barriers on GaN are 2.3 eV for holes and 0.1 for electrons, against a measured 1.2 and 2.8 (Supardan and colleagues, 2019)."], "quench_ps": 14.1, "partly_crystallised": false, "density_g_cm3": 3.444, "optical_permittivity_zz": 3.839, "gap_ev": {"r2scan": 4.335, "hse06": 5.416, "dielectric_dependent_pbe0": 6.256, "dielectric_dependent_pbe0_with_vibrations": 6.092}, "cations": {"Ca": {"anions_around": 5.857, "median_bond_angstrom": 2.336}, "Sc": {"anions_around": 5.781, "median_bond_angstrom": 2.101}}, "largest_force_left_ev_angstrom": 0.042, "structure_from_learned_potential": {"lattice_angstrom": [[11.354, 0.0, 0.0], [0.0, 11.354, 0.0], [0.0, 0.0, 11.354]], "sites_fractional": [["Sc", 0.6058, 0.4961, 0.8075], ["O", 0.521, 0.5083, 0.9951], ["O", 0.245, 0.8207, 0.599], ["Sc", 0.5679, 0.7266, 0.4091], ["Ca", 0.2469, 0.8919, 0.4126], ["Sc", 0.3139, 0.4354, 0.4138], ["O", 0.0139, 0.2274, 0.8666], ["Sc", 0.6018, 0.49, 0.2874], ["Sc", 0.6115, 0.6614, 0.0582], ["O", 0.2369, 0.0371, 0.8239], ["Ca", 0.2242, 0.0992, 0.1933], ["O", 0.9648, 0.4169, 0.6981], ["Sc", 0.5006, 0.9048, 0.2185], ["Ca", 0.6674, 0.9782, 0.5059], ["Sc", 0.1384, 0.2709, 0.9866], ["Ca", 0.6233, 0.2968, 0.5464], ["Sc", 0.8564, 0.5428, 0.0464], ["Sc", 0.1079, 0.3636, 0.2325], ["Sc", 0.0928, 0.2988, 0.7169], ["O", 0.5786, 0.6859, 0.8614], ["O", 0.712, 0.5647, 0.6845], ["O", 0.9195, 0.9701, 0.1755], ["O", 0.064, 0.841, 0.8607], ["Sc", 0.4931, 0.1379, 0.0822], ["O", 0.5723, 0.1336, 0.4378], ["O", 0.4322, 0.3352, 0.504], ["Ca", 0.2361, 0.8636, 0.9425], ["O", 0.1585, 0.7469, 0.3042], ["O", 0.018, 0.2751, 0.3675], ["O", 0.9563, 0.6477, 0.6069], ["O", 0.1788, 0.4249, 0.0554], ["O", 0.7599, 0.4616, 0.9141], ["O", 0.4306, 0.515, 0.7498], ["O", 0.302, 0.0775, 0.4935], ["Sc", 0.3062, 0.657, 0.2442], ["O", 0.3999, 0.7896, 0.3207], ["Sc", 0.6406, 0.7284, 0.6801], ["O", 0.0524, 0.1591, 0.6158], ["O", 0.1796, 0.5127, 0.3077], ["Ca", 0.074, 0.5022, 0.5381], ["O", 0.616, 0.9114, 0.7314], ["Sc", 0.7936, 0.9314, 0.7517], ["O", 0.2782, 0.554, 0.5422], ["Sc", 0.3385, 0.6759, 0.6475], ["Sc", 0.5909, 0.1825, 0.8161], ["Sc", 0.6717, 0.1785, 0.2878], ["O", 0.9419, 0.5308, 0.401], ["Sc", 0.5285, 0.8699, 0.8858], ["O", 0.7849, 0.7079, 0.0539], ["Ca", 0.0389, 0.0344, 0.8139], ["O", 0.497, 0.2738, 0.9431], ["O", 0.5287, 0.8257, 0.0576], ["Ca", 0.3798, 0.3979, 0.093], ["O", 0.9093, 0.7493, 0.3267], ["O", 0.7212, 0.7873, 0.5349], ["Sc", 0.1354, 0.5912, 0.9858], ["O", 0.8187, 0.2143, 0.1999], ["O", 0.242, 0.3103, 0.8165], ["O", 0.413, 0.0632, 0.2407], ["O", 0.4351, 0.1919, 0.7136], ["O", 0.9663, 0.5951, 0.9083], ["O", 0.8196, 0.0859, 0.407], ["Ca", 0.8517, 0.3888, 0.3016], ["O", 0.9746, 0.4791, 0.1657], ["O", 0.6298, 0.0455, 0.1531], ["O", 0.1955, 0.9266, 0.1201], ["O", 0.679, 0.5843, 0.4154], ["O", 0.2264, 0.6219, 0.8391], ["Sc", 0.0621, 0.8628, 0.2001], ["Sc", 0.4099, 0.1722, 0.398], ["Sc", 0.8977, 0.0976, 0.5643], ["Sc", 0.026, 0.6212, 0.2739], ["O", 0.4922, 0.7227, 0.5759], ["O", 0.2006, 0.3354, 0.5721], ["Ca", 0.8043, 0.0813, 0.0502], ["Sc", 0.8365, 0.6613, 0.466], ["O", 0.9345, 0.9504, 0.6459], ["Ca", 0.3491, 0.9788, 0.6719], ["O", 0.4867, 0.0461, 0.9154], ["Ca", 0.8316, 0.3005, 0.8058], ["O", 0.3028, 0.6435, 0.0644], ["O", 0.5877, 0.6688, 0.2281], ["O", 0.7169, 0.2143, 0.9414], ["Ca", 0.7744, 0.8363, 0.221], ["Sc", 0.9509, 0.1196, 0.2771], ["O", 0.7189, 0.4754, 0.1487], ["Sc", 0.3447, 0.1678, 0.8678], ["O", 0.5486, 0.2832, 0.1715], ["O", 0.6204, 0.8824, 0.3415], ["Sc", 0.9205, 0.7834, 0.9396], ["O", 0.8585, 0.9598, 0.9063], ["O", 0.0355, 0.716, 0.0946], ["O", 0.3008, 0.1993, 0.0404], ["O", 0.6367, 0.335, 0.7392], ["Sc", 0.151, 0.1864, 0.4623], ["O", 0.069, 0.2135, 0.1376], ["O", 0.0999, 0.039, 0.3522], ["O", 0.8225, 0.7572, 0.7854], ["Sc", 0.6449, 0.3566, 0.0288], ["Sc", 0.878, 0.5785, 0.748], ["Ca", 0.0603, 0.7966, 0.6701], ["O", 0.7613, 0.1195, 0.6746], ["O", 0.3836, 0.801, 0.8197], ["O", 0.2615, 0.2729, 0.3264], ["Sc", 0.3926, 0.6259, 0.8987], ["O", 0.6762, 0.3418, 0.3662], ["O", 0.4167, 0.5055, 0.2852], ["Sc", 0.3588, 0.3597, 0.6715]]}, "structure_after_r2scan": {"lattice_angstrom": [[11.629, 0.275, -0.086], [0.275, 11.033, -0.251], [-0.086, -0.251, 11.255]], "sites_fractional": [["Sc", 0.6095, 0.491, 0.8038], ["O", 0.5264, 0.5133, 0.9869], ["O", 0.2456, 0.8164, 0.6085], ["Sc", 0.5608, 0.7346, 0.4036], ["Ca", 0.238, 0.8833, 0.4244], ["Sc", 0.299, 0.443, 0.4133], ["O", 0.0108, 0.2192, 0.8667], ["Sc", 0.5885, 0.486, 0.2736], ["Sc", 0.6179, 0.6626, 0.0613], ["O", 0.2317, 0.0434, 0.8282], ["Ca", 0.2348, 0.1009, 0.1923], ["O", 0.9498, 0.3942, 0.6926], ["Sc", 0.5114, 0.921, 0.2221], ["Ca", 0.6649, 0.9971, 0.5174], ["Sc", 0.132, 0.276, 0.9862], ["Ca", 0.6088, 0.3431, 0.5419], ["Sc", 0.8606, 0.5431, 0.044], ["Sc", 0.1001, 0.3627, 0.2362], ["Sc", 0.0839, 0.281, 0.7173], ["O", 0.5861, 0.687, 0.8629], ["O", 0.703, 0.5531, 0.674], ["O", 0.935, 0.9687, 0.1527], ["O", 0.071, 0.8247, 0.8878], ["Sc", 0.4928, 0.1533, 0.0861], ["O", 0.5756, 0.1518, 0.4392], ["O", 0.4184, 0.3406, 0.5086], ["Ca", 0.2477, 0.8729, 0.9385], ["O", 0.1787, 0.7361, 0.2946], ["O", 0.0127, 0.2771, 0.3673], ["O", 0.9501, 0.6314, 0.6167], ["O", 0.1671, 0.437, 0.0599], ["O", 0.7631, 0.4581, 0.9058], ["O", 0.4369, 0.5162, 0.7476], ["O", 0.3024, 0.072, 0.4891], ["Sc", 0.3417, 0.6817, 0.2278], ["O", 0.4053, 0.8227, 0.3288], ["Sc", 0.6417, 0.7279, 0.6862], ["O", 0.053, 0.135, 0.6051], ["O", 0.1473, 0.4995, 0.3443], ["Ca", 0.0462, 0.4711, 0.5258], ["O", 0.6209, 0.9323, 0.7483], ["Sc", 0.806, 0.9129, 0.7313], ["O", 0.2733, 0.5389, 0.5698], ["Sc", 0.3502, 0.6766, 0.6509], ["Sc", 0.5745, 0.1734, 0.8131], ["Sc", 0.6826, 0.1778, 0.2949], ["O", 0.927, 0.5433, 0.395], ["Sc", 0.534, 0.8764, 0.8904], ["O", 0.7867, 0.7162, 0.0674], ["Ca", 0.0384, 0.0176, 0.8097], ["O", 0.4896, 0.2808, 0.9403], ["O", 0.5279, 0.8298, 0.0619], ["Ca", 0.37, 0.4144, 0.0804], ["O", 0.9287, 0.7734, 0.3505], ["O", 0.7364, 0.809, 0.5676], ["Sc", 0.137, 0.6057, 0.9787], ["O", 0.8174, 0.219, 0.1942], ["O", 0.2278, 0.3203, 0.8218], ["O", 0.4226, 0.0847, 0.2377], ["O", 0.421, 0.1864, 0.7153], ["O", 0.9694, 0.5883, 0.9075], ["O", 0.823, 0.0645, 0.3819], ["Ca", 0.8399, 0.4041, 0.2961], ["O", 0.9665, 0.4772, 0.1694], ["O", 0.6347, 0.0509, 0.1558], ["O", 0.2182, 0.915, 0.1262], ["O", 0.6811, 0.602, 0.3977], ["O", 0.2335, 0.6341, 0.8287], ["Sc", 0.0806, 0.8655, 0.198], ["Sc", 0.4077, 0.1765, 0.4083], ["Sc", 0.9281, 0.0365, 0.5365], ["Sc", 0.0293, 0.6277, 0.2795], ["O", 0.4983, 0.7262, 0.5746], ["O", 0.1869, 0.3235, 0.5775], ["Ca", 0.8009, 0.0787, 0.0408], ["Sc", 0.8423, 0.6794, 0.4737], ["O", 0.9643, 0.9059, 0.6464], ["Ca", 0.3459, 0.9807, 0.6728], ["O", 0.4742, 0.0499, 0.9262], ["Ca", 0.8252, 0.2691, 0.7882], ["O", 0.3093, 0.6383, 0.0536], ["O", 0.5375, 0.6604, 0.2207], ["O", 0.7058, 0.2067, 0.9333], ["Ca", 0.7977, 0.87, 0.2436], ["Sc", 0.955, 0.1252, 0.2622], ["O", 0.7119, 0.491, 0.1416], ["Sc", 0.338, 0.1767, 0.8706], ["O", 0.5492, 0.3102, 0.1673], ["O", 0.6305, 0.8816, 0.3459], ["Sc", 0.9157, 0.7891, 0.9493], ["O", 0.8663, 0.9601, 0.8919], ["O", 0.0331, 0.7103, 0.1045], ["O", 0.2999, 0.2133, 0.0465], ["O", 0.6346, 0.3171, 0.7334], ["Sc", 0.1491, 0.1805, 0.4603], ["O", 0.0714, 0.2067, 0.1351], ["O", 0.0946, 0.027, 0.3475], ["O", 0.8131, 0.7429, 0.7992], ["Sc", 0.6423, 0.3606, 0.0225], ["Sc", 0.8696, 0.5619, 0.752], ["Ca", 0.0872, 0.7447, 0.6981], ["O", 0.799, 0.0848, 0.6476], ["O", 0.394, 0.8042, 0.8153], ["O", 0.2545, 0.2691, 0.3325], ["Sc", 0.3998, 0.6314, 0.8957], ["O", 0.6749, 0.3521, 0.3641], ["O", 0.3954, 0.5091, 0.2862], ["Sc", 0.3346, 0.3752, 0.6706]]}, "run_times": ["r²SCAN and HSE06 on the channel's crystal in our DFT code (8 atoms): 8 s on 16 vCPUs (Intel Xeon).", "melt and quench of the insulator on the channel with PET-MAD, 10 runs (281 atoms): 649 to 3,002 s each on 16 vCPUs (AMD EPYC, Intel Xeon).", "r²SCAN relaxation of the stack in our DFT code, 10 runs (377 atoms): 281 to 489 s each on 16 vCPUs (Intel Xeon).", "melt, quench and vibrations of the glass with PET-MAD, on its energy's gradient, 6 runs (108 atoms): 5,181 to 5,277 s each on 4 vCPUs (AMD EPYC).", "r²SCAN relaxation of the glass in our DFT code, 6 runs (108 atoms): 144 to 1,000 s each on 16 vCPUs (AMD EPYC, Intel Xeon).", "levels of the glass in our DFT code, once with HSE06 and twice with dielectric-dependent PBE0, 6 runs (108 atoms): 288 to 733 s each on 16 vCPUs (AMD EPYC, Intel Xeon)."]}